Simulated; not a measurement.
{"formula": "Cu9Au2Ge", "space_group": "P4/mmm", "property": "optical response and colour of a metal", "method": {"name": "r²SCAN", "program": "dft", "known_error": "In our tests on 21 metals, its reflectance near 633 nm missed the measured one by 4 percentage points in the median, but by 19 to 28 in copper, TiN and AuAl₂, and in an earlier test by 38 in VN."}, "notes": ["The spectrum is that of independent particles, without local fields or spin–orbit coupling. The free electrons' damping isn't calculated, but taken as 0.1 eV. The transitions between bands are smeared by 0.1 eV, and their lifetimes, which would smooth peaks and dips, are left out.", "A reflectance is a flat surface's at normal incidence, and the colour is that of its mirror reflection in daylight. They and ε are means over polarisations. The film is free-standing and has that mean ε, and the sunlight is AM1.5G. The sphere is far smaller than the wavelength, and a value for a range is a mean over photon energy.", "r²SCAN puts the filled d bands of Cu too high, so any transitions from them begin too low, in a true metal by some tenths of an eV.", "The lowest plasmon is taken as the first energy at which ε₁ rises through zero with an ε₂ under 2, or under 5 if that zero is sharp."], "structure": {"cell": {"a": 3.736, "c": 11.023}, "sites": [["Cu", "1a", 0, 0, 0], ["Cu", "2e", 0, 0.5, 0.5], ["Cu", "2g", 0, 0, 0.3287], ["Cu", "4i", 0, 0.5, 0.1598], ["Au", "2h", 0.5, 0.5, 0.3319], ["Ge", "1c", 0.5, 0.5, 0]], "relaxed_in": "r²SCAN", "starting_structure": "a calculated one from the Alexandria database"}, "values": {"unscreened_plasma_energy_of_free_electrons_eV": 7.55, "least_unscreened_plasma_energy_over_polarisations_eV": 7.4, "polarisation_of_plasmon_and_onset": "none, as they are those of the mean ε", "lowest_plasmon_eV": null, "interband_onset_eV": null, "reflectance_percent": {"450 nm": 59, "550 nm": 63, "633 nm": 70, "650 nm": 72}, "permittivity_at_633_nm": {"ε1": -11, "ε2": 11}, "interband_ε2": {"0.5 eV": 91, "0.75 eV": 37, "1 eV": 17, "1.25 eV": 10, "1.5 eV": 10, "2 eV": 10, "3 eV": 7.7, "5 eV": 5.9}, "plasmonic_quality_−ε1/ε2_at_633_nm": 1.0, "colour_CIELAB": {"L*": 84, "a*": 1, "b*": 5, "C*": 5}, "sunlight_absorbed_by_an_opaque_piece_percent": 23, "daylight_through_a_10_nm_film_percent": 32, "width_of_hyperbolic_range_eV": 0.0, "absorption_of_a_small_sphere_in_water_um2_per_um3": {"400 to 700 nm": 23, "700 to 1350 nm": 2.4}, "mean_interband_ε2_from_800_to_2500_nm": 28}, "ground_state": {"method": "r²SCAN", "program": "dft", "energy_above_hull_meV_per_atom": 16, "magnetic_order": "none"}, "notes_on_the_results": {"notes": ["The free electrons' plasma energy is 7.55 eV (7.6 across c and 7.4 along c). The mean ε₁ first rises through zero at 10.27 eV, but with an ε₂ of 2.3 that is too damped to count as a plasmon. With such a loss a zero counts only if its width is under a fifth of its energy, and this one's width is more than that energy. The mean ε has no plasmon up to 21 eV.", "The mean ε₂ of the transitions between bands is already over 1 at 0.3 eV, the lowest energy that is looked at, so no onset is given.", "The absorption of a small sphere of it in water has no strong, clear peak between 0.5 and 5 eV, but rises to 79 μm² per μm³ by 5 eV. The sphere's plasmon needs ε₁ near −3.5 and a small ε₂."]}, "run_times": {"this_property": ["r²SCAN single point with independent-particle optics (12 atoms, 384 k-points, 192-point k-mesh for the optics, 164 bands, k·p interpolation between the k-points): 1.8 min on 4 vCPUs (AMD EPYC)."]}}